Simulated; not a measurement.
{"formula": "Y3Mg3PtCuAu", "space_group": "P-6", "property": "Mössbauer parameters", "of": {"nucleus": "197Au"}, "method": {"name": "r²SCAN", "program": "dft", "known_error": "Those of linear gold(I) were 11 to 38% too small, and those of square-planar gold(III) up to 1.9 mm/s off, most of all where the measured one is near zero."}, "notes": ["Spin–orbit coupling is left out, which can move the gradients at and beside Pt and Au. In our tests it moved some heavy elements' by next to nothing, and Bi's in Bi₂Se₃ by over half.", "The line was fitted to shifts from −1.47 to +2.45 mm/s, so one outside that range may be further off."], "values": {"sites": {"Au": {"isomer_shift_mm_per_s": null, "quadrupole_splitting_mm_per_s": 2.06, "Vzz_1e21_V_per_m2": 19.4, "asymmetry": 0, "Vzz_axis": "along c"}}}, "structure": {"cell": {"a": 7.574, "c": 3.938}, "sites": [["Y", "3j", 0.3213, 0.075, 0], ["Mg", "3k", 0.0915, 0.6659, 0.5], ["Pt", "1b", 0, 0, 0.5], ["Cu", "1c", "1/3", "2/3", 0], ["Au", "1f", "2/3", "1/3", 0.5]], "relaxed_in": "r²SCAN", "starting_structure": "a calculated one from the Open Quantum Materials Database"}, "ground_state": {"method": "r²SCAN", "program": "dft", "energy_above_hull_meV_per_atom": 0, "magnetic_order": "none"}, "notes_on_the_results": {"notes": ["The parameters are for atoms at rest. Velocities are for the γ ray of 77.3 keV. The splitting has the sign of eQVzz, for the ground level's tabulated quadrupole moment Q of +547 mb (Stone, IAEA, INDC(NDS)-0833, 2021).", "At Au the isomer shift comes out as +6.64 mm/s.", "By Löwdin's projections in the DFT code, Au's d orbitals hold 9.64 electrons, and dxy + dx²−y² − (dxz + dyz)/2 − dz² is +0.01, with z along the axis of Vzz. These counts move charge from anions to cations, so they compare only between sites with like neighbours, and to about 0.03 electron. A positive imbalance makes Vzz more positive, but uneven p orbitals, which aren't counted, often outweigh it.", "The isomer shift is against a source in Pt, from the density at the nucleus by a straight line that is fitted to the measured shifts of 12 sites. It misses those by nearly a fifth of their range, so the shift isn't given as a value."]}, "run_times": {"this_property": ["r²SCAN single point with electric field gradients (9 atoms, 2,541 k-points): 3.1 min on 4 vCPUs (Intel Xeon).", "r²SCAN single point with electric field gradients on a coarser k-mesh as a check (9 atoms, 1,200 k-points): 2.5 min on 4 vCPUs (Intel Xeon).", "r²SCAN single point (9 atoms, 588 k-points): 41 s on 4 vCPUs (AMD EPYC).", "Together these used 25 vCPU-minutes."]}}